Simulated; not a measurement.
{"material": "Si₀.₅₃₁₂₅Ge₀.₄₆₈₇₅/Si₀.₇₈₁₂₅Ge₀.₁₂₅Sn₀.₀₉₃₇₅ on Si(001)", "family": "junctions of silicon, germanium and tin", "design": {"substrate": "Si", "face": "001", "first": "Si0.53125Ge0.46875", "second": "Si0.78125Ge0.125Sn0.09375"}, "junction": "Si₀.₅₃₁₂₅Ge₀.₄₆₈₇₅/Si₀.₇₈₁₂₅Ge₀.₁₂₅Sn₀.₀₉₃₇₅ on Si(001)", "substrate": "Si", "face": "001", "method": "VASP. Each layer is strained to the substrate's lattice and relaxed in r²SCAN+rVV10. Its band edges are HSE06's, plus the shift that spin–orbit coupling gives the valence edge in r²SCAN. A superlattice of the two, relaxed in r²SCAN, lines them up. An alloy's conduction edge is the centre of its lowest unfolded valley. Its valence edge comes from the centre of its cell's three top levels, split again by the standard three-band formula, with its parents' calculated splitting under this strain and the cell's own strength of spin–orbit coupling.", "check_against_measurements": {"summary": "Against 19 measured junctions on (001), the barrier for holes missed by 0.10 eV on average, which passed narrowly. Most were measured by only one laboratory each, 17 have pure silicon as one side, and only three differ in tin, by up to 10%. The four barriers for electrons all join silicon to alloys with at most 35% germanium, so those in germanium-rich or tin alloys are unchecked, as are junctions of germanium with its tin alloys, the (110) face and the gaps.", "properties": {"barrier for holes": {"bar": "met", "least_change_taken_as_resolved": "0.2 eV"}, "barrier for electrons": {"bar": "missed, with only four measured junctions against the six needed, though those were 0.05 eV off on average", "least_change_taken_as_resolved": "0.2 eV"}}}, "limits": "The atoms are at rest and the interfaces abrupt. Each layer is taken as coherent and uniform, whether or not it could be grown so. This method's gaps are mostly too small, by up to about 0.3 eV in cubic III–V compounds, 0.5 in cubic II–VI ones and 0.9 in ZnO, so it can close a narrow gap that is really open. Against the centre of the top levels in cells of 256 atoms, in r²SCAN without spin–orbit coupling, an alloy's valence edge was mostly within 0.04 eV, but up to 0.12 too low in alloys of very unlike anions, whose highest, partly localised level lay up to 0.18 above it. The small cell also mixes the valleys, so the conduction edge can lie 0.3 eV above the cell's lowest level, and is then uncertain by about 0.1.", "definition": "A barrier is the step in energy that a carrier meets in passing from the first layer into the second, as the mean of the superlattice's two interfaces. For electrons it is the second layer's conduction edge less the first's, and for holes the first layer's valence edge less the second's.", "barriers_eV": {"HSE06": {"electrons": -0.147, "holes": -0.024}, "HSE06 with spin–orbit coupling": {"electrons": -0.147, "holes": -0.034}}, "alignment_as_calculated": "of type I, with both carriers in the second layer, though its smaller barrier is near enough to zero for the method's error to change the type", "first_layer": {"material": "Si0.53125Ge0.46875", "cell": "one special quasirandom structure of 32 atoms", "unstrained_a_by_Vegards_law_A": 5.534, "mean_strain_in_plane_percent": -1.84, "strain_along_growth_axis_percent": 1.13, "mean_tensile_stress_in_plane_GPa": -3.0, "mean_bond_lengths_A": {"Ge–Ge": 2.418, "Si–Ge": 2.378, "Si–Si": 2.341}, "band_gap_eV": {"HSE06": 0.856, "HSE06 with spin–orbit coupling": 0.799}, "HSE06_valleys_above_conduction_edge_eV": {"Δ": [0.0, 0.0, 0.25], "X": [0.15, 0.15, 0.34], "L": [0.63, 0.66, 0.66, 0.65], "Γ": [1.91]}, "splitting_of_top_two_valence_bands_from_its_parents_under_this_strain_eV": 0.087, "small_cells_own_highest_level_above_the_valence_edge_eV": 0.004, "structure_before_relaxing": {"cell_A": [[7.682, 0.0, 0.0], [0.0, 7.682, 0.0], [0.0, 0.0, 11.263]], "symbols": ["Ge", "Si", "Si", "Ge", "Ge", "Si", "Ge", "Si", "Ge", "Si", "Si", "Si", "Si", "Si", "Ge", "Ge", "Si", "Ge", "Si", "Si", "Si", "Ge", "Ge", "Ge", "Si", "Ge", "Si", "Ge", "Si", "Ge", "Ge", "Si"], "positions_A": [[0.0, 0.0, 0.704], [1.92, 0.0, 2.112], [1.92, 1.92, 3.52], [0.0, 1.92, 4.928], [0.0, 0.0, 6.336], [1.92, 0.0, 7.743], [1.92, 1.92, 9.151], [0.0, 1.92, 10.559], [0.0, 3.841, 0.704], [1.92, 3.841, 2.112], [1.92, 5.762, 3.52], [0.0, 5.762, 4.928], [0.0, 3.841, 6.336], [1.92, 3.841, 7.743], [1.92, 5.762, 9.151], [0.0, 5.762, 10.559], [3.841, 0.0, 0.704], [5.762, 0.0, 2.112], [5.762, 1.92, 3.52], [3.841, 1.92, 4.928], [3.841, 0.0, 6.336], [5.762, 0.0, 7.743], [5.762, 1.92, 9.151], [3.841, 1.92, 10.559], [3.841, 3.841, 0.704], [5.762, 3.841, 2.112], [5.762, 5.762, 3.52], [3.841, 5.762, 4.928], [3.841, 3.841, 6.336], [5.762, 3.841, 7.743], [5.762, 5.762, 9.151], [3.841, 5.762, 10.559]]}, "structure_after_relaxing": {"cell_A": [[7.682, 0.0, 0.0], [0.0, 7.682, 0.0], [0.0, 0.0, 11.193]], "symbols": ["Ge", "Si", "Si", "Ge", "Ge", "Si", "Ge", "Si", "Ge", "Si", "Si", "Si", "Si", "Si", "Ge", "Ge", "Si", "Ge", "Si", "Si", "Si", "Ge", "Ge", "Ge", "Si", "Ge", "Si", "Ge", "Si", "Ge", "Ge", "Si"], "positions_A": [[0.03, 0.03, 0.72], [1.945, -0.001, 2.129], [1.959, 1.923, 3.477], [0.014, 1.946, 4.864], [0.03, -0.029, 6.275], [1.949, 0.001, 7.67], [1.904, 1.925, 9.06], [0.017, 1.921, 10.491], [0.03, 3.811, 0.72], [1.949, 3.841, 2.124], [1.906, 5.757, 3.478], [0.016, 5.737, 4.865], [0.03, 3.868, 6.274], [1.926, 3.841, 7.649], [1.963, 5.758, 9.059], [0.015, 5.761, 10.49], [3.811, -0.028, 0.722], [5.735, -0.001, 2.13], [5.723, 1.924, 3.528], [3.826, 1.921, 4.897], [3.812, 0.028, 6.275], [5.731, 0.001, 7.671], [5.779, 1.926, 9.118], [3.824, 1.924, 10.543], [3.811, 3.869, 0.721], [5.731, 3.841, 2.124], [5.779, 5.757, 3.529], [3.828, 5.761, 4.898], [3.813, 3.814, 6.275], [5.758, 3.841, 7.647], [5.717, 5.757, 9.118], [3.822, 5.758, 10.54]]}}, "second_layer": {"material": "Si0.78125Ge0.125Sn0.09375", "cell": "one special quasirandom structure of 32 atoms", "unstrained_a_by_Vegards_law_A": 5.562, "mean_strain_in_plane_percent": -2.34, "strain_along_growth_axis_percent": 1.57, "mean_tensile_stress_in_plane_GPa": -3.9, "mean_bond_lengths_A": {"Ge–Ge": 2.426, "Ge–Sn": 2.537, "Si–Ge": 2.387, "Si–Si": 2.345, "Si–Sn": 2.515, "Sn–Sn": 2.674}, "band_gap_eV": {"HSE06": 0.685, "HSE06 with spin–orbit coupling": 0.618}, "HSE06_valleys_above_conduction_edge_eV": {"Δ": [0.0, 0.0, 0.28], "X": [0.11, 0.11, 0.35], "L": [0.9, 0.91, 0.86, 0.91], "Γ": [2.0]}, "splitting_of_top_two_valence_bands_from_its_parents_under_this_strain_eV": 0.103, "small_cells_own_highest_level_above_the_valence_edge_eV": 0.108, "structure_before_relaxing": {"cell_A": [[7.682, 0.0, 0.0], [0.0, 7.682, 0.0], [0.0, 0.0, 11.374]], "symbols": ["Si", "Sn", "Sn", "Si", "Si", "Si", "Si", "Si", "Si", "Si", "Ge", "Ge", "Si", "Si", "Sn", "Si", "Si", "Si", "Si", "Si", "Si", "Si", "Si", "Si", "Ge", "Si", "Si", "Si", "Ge", "Si", "Si", "Si"], "positions_A": [[0.0, 0.0, 0.711], [1.92, 0.0, 2.133], [1.92, 1.92, 3.554], [0.0, 1.92, 4.976], [0.0, 0.0, 6.398], [1.92, 0.0, 7.82], [1.92, 1.92, 9.241], [0.0, 1.92, 10.663], [0.0, 3.841, 0.711], [1.92, 3.841, 2.133], [1.92, 5.762, 3.554], [0.0, 5.762, 4.976], [0.0, 3.841, 6.398], [1.92, 3.841, 7.82], [1.92, 5.762, 9.241], [0.0, 5.762, 10.663], [3.841, 0.0, 0.711], [5.762, 0.0, 2.133], [5.762, 1.92, 3.554], [3.841, 1.92, 4.976], [3.841, 0.0, 6.398], [5.762, 0.0, 7.82], [5.762, 1.92, 9.241], [3.841, 1.92, 10.663], [3.841, 3.841, 0.711], [5.762, 3.841, 2.133], [5.762, 5.762, 3.554], [3.841, 5.762, 4.976], [3.841, 3.841, 6.398], [5.762, 3.841, 7.82], [5.762, 5.762, 9.241], [3.841, 5.762, 10.663]]}, "structure_after_relaxing": {"cell_A": [[7.682, 0.0, 0.0], [0.0, 7.682, 0.0], [0.0, 0.0, 11.298]], "symbols": ["Si", "Sn", "Sn", "Si", "Si", "Si", "Si", "Si", "Si", "Si", "Ge", "Ge", "Si", "Si", "Sn", "Si", "Si", "Si", "Si", "Si", "Si", "Si", "Si", "Si", "Ge", "Si", "Si", "Si", "Ge", "Si", "Si", "Si"], "positions_A": [[-0.165, 0.018, 0.6], [1.926, -0.077, 1.966], [1.905, 2.004, 3.645], [-0.167, 1.923, 5.055], [-0.044, 0.02, 6.39], [1.924, 0.115, 7.666], [1.918, 1.913, 9.17], [-0.025, 1.943, 10.555], [-0.044, 3.837, 0.71], [1.897, 3.912, 2.028], [1.94, 5.665, 3.6], [-0.046, 5.748, 4.991], [-0.055, 3.812, 6.405], [1.903, 3.729, 7.696], [1.91, 5.774, 9.188], [-0.157, 5.747, 10.651], [4.013, 0.024, 0.591], [5.764, 0.027, 2.135], [5.764, 1.916, 3.534], [3.994, 1.903, 5.024], [3.888, -0.005, 6.364], [5.762, -0.015, 7.808], [5.767, 1.936, 9.153], [3.868, 1.926, 10.527], [3.882, 3.833, 0.705], [5.782, 3.822, 2.166], [5.746, 5.769, 3.508], [3.887, 5.765, 4.96], [3.902, 3.838, 6.383], [5.785, 3.851, 7.82], [5.768, 5.744, 9.159], [3.992, 5.768, 10.621]]}}, "superlattice_before_relaxing": {"cell_A": [[7.682, 0.0, 0.0], [0.0, 7.682, 0.0], [0.0, 0.0, 33.737]], "symbols": ["Ge", "Si", "Si", "Ge", "Ge", "Si", "Ge", "Si", "Ge", "Si", "Si", "Si", "Si", "Si", "Ge", "Ge", "Si", "Ge", "Si", "Si", "Si", "Ge", "Ge", "Ge", "Si", "Ge", "Si", "Ge", "Si", "Ge", "Ge", "Si", "Ge", "Si", "Si", "Ge", "Ge", "Si", "Si", "Si", "Si", "Ge", "Si", "Si", "Si", "Ge", "Si", "Ge", "Si", "Sn", "Sn", "Si", "Si", "Si", "Si", "Si", "Si", "Si", "Ge", "Ge", "Si", "Si", "Sn", "Si", "Si", "Si", "Si", "Si", "Si", "Si", "Si", "Si", "Ge", "Si", "Si", "Si", "Ge", "Si", "Si", "Si", "Si", "Sn", "Sn", "Si", "Si", "Si", "Ge", "Ge", "Si", "Si", "Si", "Si", "Ge", "Si", "Si", "Si"], "positions_A": [[0.03, 0.03, 0.72], [1.945, 7.681, 2.129], [1.959, 1.923, 3.477], [0.014, 1.946, 4.864], [0.03, 7.653, 6.275], [1.949, 0.001, 7.67], [1.904, 1.925, 9.06], [0.017, 1.921, 10.491], [0.03, 3.811, 0.72], [1.949, 3.841, 2.124], [1.906, 5.757, 3.478], [0.016, 5.737, 4.865], [0.03, 3.868, 6.274], [1.926, 3.841, 7.649], [1.963, 5.758, 9.059], [0.015, 5.761, 10.49], [3.811, 7.654, 0.722], [5.735, 7.681, 2.13], [5.723, 1.924, 3.528], [3.826, 1.921, 4.897], [3.812, 0.028, 6.275], [5.731, 0.001, 7.671], [5.779, 1.926, 9.118], [3.824, 1.924, 10.543], [3.811, 3.869, 0.721], [5.731, 3.841, 2.124], [5.779, 5.757, 3.529], [3.828, 5.761, 4.898], [3.813, 3.814, 6.275], [5.758, 3.841, 7.647], [5.717, 5.757, 9.118], [3.822, 5.758, 10.54], [0.03, 0.03, 11.913], [1.945, 7.681, 13.322], [1.959, 1.923, 14.67], [0.014, 1.946, 16.057], [0.03, 3.811, 11.913], [1.949, 3.841, 13.317], [1.906, 5.757, 14.67], [0.016, 5.737, 16.058], [3.811, 7.654, 11.915], [5.735, 7.681, 13.323], [5.723, 1.924, 14.721], [3.826, 1.921, 16.09], [3.811, 3.869, 11.914], [5.731, 3.841, 13.317], [5.779, 5.757, 14.722], [3.828, 5.761, 16.091], [7.517, 0.018, 17.389], [1.926, 7.605, 18.755], [1.905, 2.004, 20.434], [7.515, 1.923, 21.844], [7.638, 0.02, 23.179], [1.924, 0.115, 24.455], [1.918, 1.913, 25.96], [7.657, 1.943, 27.344], [7.638, 3.837, 17.499], [1.897, 3.912, 18.817], [1.94, 5.665, 20.39], [7.636, 5.748, 21.78], [7.627, 3.812, 23.194], [1.903, 3.729, 24.485], [1.91, 5.774, 25.977], [7.525, 5.747, 27.44], [4.013, 0.024, 17.381], [5.764, 0.027, 18.924], [5.764, 1.916, 20.323], [3.994, 1.903, 21.813], [3.888, 7.677, 23.153], [5.762, 7.667, 24.597], [5.767, 1.936, 25.942], [3.868, 1.926, 27.316], [3.882, 3.833, 17.494], [5.782, 3.822, 18.956], [5.746, 5.769, 20.297], [3.887, 5.765, 21.749], [3.902, 3.838, 23.172], [5.785, 3.851, 24.61], [5.768, 5.744, 25.948], [3.992, 5.768, 27.41], [7.517, 0.018, 28.688], [1.926, 7.605, 30.053], [1.905, 2.004, 31.732], [7.515, 1.923, 33.142], [7.638, 3.837, 28.798], [1.897, 3.912, 30.116], [1.94, 5.665, 31.688], [7.636, 5.748, 33.078], [4.013, 0.024, 28.679], [5.764, 0.027, 30.223], [5.764, 1.916, 31.621], [3.994, 1.903, 33.112], [3.882, 3.833, 28.792], [5.782, 3.822, 30.254], [5.746, 5.769, 31.595], [3.887, 5.765, 33.048]]}, "superlattice_after_relaxing": {"cell_A": [[7.682, 0.0, 0.0], [0.0, 7.682, 0.0], [0.0, 0.0, 33.737]], "symbols": ["Ge", "Si", "Si", "Ge", "Ge", "Si", "Ge", "Si", "Ge", "Si", "Si", "Si", "Si", "Si", "Ge", "Ge", "Si", "Ge", "Si", "Si", "Si", "Ge", "Ge", "Ge", "Si", "Ge", "Si", "Ge", "Si", "Ge", "Ge", "Si", "Ge", "Si", "Si", "Ge", "Ge", "Si", "Si", "Si", "Si", "Ge", "Si", "Si", "Si", "Ge", "Si", "Ge", "Si", "Sn", "Sn", "Si", "Si", "Si", "Si", "Si", "Si", "Si", "Ge", "Ge", "Si", "Si", "Sn", "Si", "Si", "Si", "Si", "Si", "Si", "Si", "Si", "Si", "Ge", "Si", "Si", "Si", "Ge", "Si", "Si", "Si", "Si", "Sn", "Sn", "Si", "Si", "Si", "Ge", "Ge", "Si", "Si", "Si", "Si", "Ge", "Si", "Si", "Si"], "positions_A": [[-0.005, -0.002, 0.732], [1.954, 7.675, 2.09], [1.963, 1.92, 3.447], [0.024, 1.94, 4.856], [0.038, 7.652, 6.275], [1.949, 0.003, 7.672], [1.904, 1.922, 9.054], [0.028, 1.919, 10.485], [-0.035, 3.83, 0.763], [1.956, 3.838, 2.081], [1.913, 5.753, 3.451], [0.035, 5.736, 4.868], [0.036, 3.863, 6.27], [1.925, 3.838, 7.65], [1.965, 5.76, 9.054], [0.025, 5.766, 10.489], [3.847, 7.643, 0.698], [5.726, 7.65, 2.166], [5.72, 1.909, 3.545], [3.815, 1.916, 4.894], [3.803, 0.031, 6.28], [5.731, 0.001, 7.669], [5.778, 1.927, 9.123], [3.813, 1.923, 10.543], [3.873, 3.863, 0.725], [5.718, 3.862, 2.205], [5.77, 5.763, 3.591], [3.806, 5.762, 4.916], [3.806, 3.807, 6.276], [5.758, 3.84, 7.644], [5.717, 5.756, 9.123], [3.813, 5.762, 10.546], [0.041, 0.036, 11.913], [1.941, 7.687, 13.349], [1.954, 1.922, 14.72], [-0.023, 1.959, 16.086], [0.057, 3.809, 11.901], [1.945, 3.844, 13.356], [1.897, 5.769, 14.712], [-0.044, 5.741, 16.055], [3.804, 7.659, 11.926], [5.743, 7.694, 13.311], [5.732, 1.958, 14.686], [3.87, 1.932, 16.083], [3.788, 3.868, 11.913], [5.738, 3.834, 13.251], [5.792, 5.731, 14.643], [3.89, 5.766, 16.039], [7.534, -0.035, 17.384], [1.918, 7.605, 18.783], [1.897, 2.007, 20.456], [7.5, 1.925, 21.844], [7.634, 0.025, 23.182], [1.923, 0.119, 24.452], [1.915, 1.912, 25.958], [7.654, 1.939, 27.343], [7.659, 3.895, 17.517], [1.895, 3.922, 18.854], [1.945, 5.671, 20.419], [7.635, 5.751, 21.794], [7.623, 3.811, 23.197], [1.901, 3.726, 24.484], [1.907, 5.775, 25.975], [7.52, 5.749, 27.444], [3.991, 0.017, 17.399], [5.768, -0.006, 18.907], [5.774, 1.915, 20.287], [4.009, 1.903, 21.8], [3.893, 7.686, 23.156], [5.764, 7.669, 24.599], [5.769, 1.935, 25.94], [3.868, 1.924, 27.303], [3.861, 3.841, 17.523], [5.784, 3.856, 18.948], [5.743, 5.772, 20.318], [3.89, 5.769, 21.769], [3.907, 3.832, 23.175], [5.787, 3.851, 24.614], [5.77, 5.746, 25.946], [3.995, 5.768, 27.402], [7.51, 0.022, 28.697], [1.935, 7.602, 30.039], [1.925, 2.01, 31.706], [7.549, 1.925, 33.117], [7.631, 3.831, 28.793], [1.903, 3.908, 30.085], [1.951, 5.652, 31.657], [7.634, 5.742, 33.01], [4.017, 0.027, 28.664], [5.749, 0.038, 30.229], [5.747, 1.918, 31.658], [3.967, 1.927, 33.164], [3.887, 3.828, 28.774], [5.774, 3.806, 30.252], [5.731, 5.763, 31.569], [3.886, 5.735, 33.036]]}, "run_times": ["r²SCAN+rVV10 relaxation of a strained layer in VASP, 2 runs (32 atoms): 1,197 to 1,434 s each on 16 vCPUs (AMD EPYC).", "r²SCAN and HSE06 levels of a strained layer in VASP, 2 runs (32 atoms): 944 to 1,871 s each on 16 vCPUs (AMD EPYC).", "r²SCAN levels of a strained layer, without and with spin–orbit coupling, in VASP, 2 runs (32 atoms): 403 to 416 s each on 16 vCPUs (AMD EPYC).", "r²SCAN relaxation of the superlattice in VASP (96 atoms): 857 s on 60 vCPUs (AMD EPYC)."]}